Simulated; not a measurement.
{"formula": "SiP2O7", "space_group": "P6_3/m", "property": "Pockels effect", "method": {"name": "the symmetry of the structure as r²SCAN relaxed it, within 0.03 Å", "program": "dft", "known_error": "It is exact for that structure, but the relaxation can lose a weak distortion, and can't find one that the starting structure's symmetry forbids."}, "notes": ["The remaining notes are on the crystal's structure and ground state.", "A real form can lie above another if it is made at high pressure or temperature. DFT can also misrank two forms, as r²SCAN puts rutile above anatase, and hcp Co above bcc.", "The gap in r²SCAN is typically 20 to 30% too narrow, by our tests."], "structure": {"cell": {"a": 4.718, "c": 12.032}, "sites": [["Si", "2b", 0, 0, 0], ["P", "4f", "1/3", "2/3", 0.12], ["O", "2c", "1/3", "2/3", 0.25], ["O", "12i", 0.0637, 0.3298, 0.086]], "relaxed_in": "r²SCAN", "starting_structure": "a measured one from the Crystallography Open Database"}, "values": {"largest_r_pm_per_V": 0.0, "largest_n3r_pm_per_V": 0.0, "largest_n3r_over_the_permittivity_along_the_field_pm_per_V": 0.0}, "ground_state": {"method": "r²SCAN", "program": "dft", "energy_above_hull_meV_per_atom": 6, "magnetic_order": "none"}, "notes_on_the_results": {"notes": ["It is zero, since the crystal has an inversion centre.", "The remaining notes are on the crystal's structure and ground state.", "The crystal's relaxation began in space group P6_3 with 20 atoms in the primitive cell, and ended within 0.03 Å of the higher symmetry of space group P6_3/m.", "The crystal lies 6 meV per atom above another structure of this formula, a measured one (COD 8103663) in space group P2_1/c."]}}